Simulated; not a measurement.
{"formula": "Ca2Pt3AgZn4", "space_group": "P-4m2", "property": "relaxed structure and formation energy", "method": {"name": "r²SCAN", "program": "our DFT code", "known_error": "On alloys and other crystals with few anions or none in our tests, it missed measured formation enthalpies by 0.05 eV per atom and volumes by 1.5% on average. Its competing phases and elements may have used any of our builds. Put on one zero, their energies agreed within 0.13 meV per atom in nine of ten, but about one magnetic run in fifty ended in another state."}, "notes": ["A learned potential took the relaxation's first steps, and DFT finished it. No distortion of lower symmetry was looked for, except any that an order of spins or orbitals brings, so the crystal may be unstable against one.", "The values with spin–orbit coupling rest on a further run, with no atom moved. All the others leave it out. In our tests on six compounds, our DFT code and VASP differed by 0.01 eV per atom on average in the coupling's effect on the formation energy.", "The hull is built from a list of measured and predicted phases of these elements, in the same method. Most of those were relaxed by a learned potential and then loosely by DFT, which in a few left the potential's cell as it was.", "In our tests the cohesive energies of 22 transition metals missed by 0.4 eV per atom on average, and a compound carries its elements' errors in proportion.", "The states at the Fermi level are averaged over about 0.1 eV.", "A label such as Pt1 counts that element's sites, in the structure's order.", "The formation energy is relative to fcc Ca, fcc Pt, fcc Ag and hcp Zn.", "Our list of phases has no other structure of this formula, so none was compared."], "structure": {"cell": {"a": 4.106, "c": 11.069}, "sites": [["Ca", "2g", 0, 0.5, 0.2586], ["Pt", "1a", 0, 0, 0], ["Pt", "2g", 0, 0.5, 0.638], ["Ag", "1b", 0.5, 0.5, 0], ["Zn", "1c", 0.5, 0.5, 0.5], ["Zn", "1d", 0, 0, 0.5], ["Zn", "2g", 0, 0.5, 0.8608]], "relaxed_in": "r²SCAN", "before_relaxation": {"source": "a calculated one from the Alexandria database", "space_group": "P-4m2", "cell": {"a": 4.136, "c": 11.245}, "sites": [["Ca", "2g", 0, 0.5, 0.2595], ["Pt", "1a", 0, 0, 0], ["Pt", "2g", 0, 0.5, 0.639], ["Ag", "1b", 0.5, 0.5, 0], ["Zn", "1c", 0.5, 0.5, 0.5], ["Zn", "1d", 0, 0, 0.5], ["Zn", "2g", 0, 0.5, 0.8606]]}}, "values": {"formation_energy_eV_per_atom": -0.649, "energy_above_hull_meV_per_atom": 47, "cohesive_energy_eV_per_atom": 3.65, "band_gap_eV": 0.0, "states_at_fermi_level_per_eV_per_atom": 0.34, "unenhanced_sommerfeld_coefficient_mJ_per_K2_per_mol_of_atoms": 0.81, "density_g_per_cm3": 9.21, "volume_Å3_per_atom": 18.66, "magnetic_order": "none", "formation_energy_with_spin_orbit_eV_per_atom": -0.625, "band_gap_with_spin_orbit_eV": 0.0, "states_at_fermi_level_with_spin_orbit_per_eV_per_atom": 0.34, "dimensions_of_bonding": 3, "is_polar": false, "nearest_neighbours_Å": {"Pt–Zn": 2.47, "Ag–Zn": 2.57, "Ca–Pt": 3.12}, "neighbours": {"Ca": "6 Pt (4 at 3.12 and 2 at 3.52 Å), 8 Zn (4 at 3.19 and 4 at 3.37 Å) and 2 Ag at 3.52 Å", "Pt1": "4 Zn at 2.57 Å, 4 Ag at 2.90 Å and 4 Ca at 3.52 Å [distorted cuboctahedron]", "Pt2": "5 Zn (1 at 2.47 and 4 at 2.56 Å) and 4 Ca at 3.12 Å", "Ag": "4 Zn at 2.57 Å, 4 Pt at 2.90 Å and 4 Ca at 3.52 Å [distorted cuboctahedron]", "Zn1 and Zn2": "4 Pt at 2.56 Å, 4 Zn at 2.90 Å and 4 Ca at 3.37 Å [distorted cuboctahedron]", "Zn3": "3 Pt (1 at 2.47 and 2 at 2.57 Å), 2 Ag at 2.57 Å and 4 Ca at 3.19 Å"}, "lowest_mixture_of_other_formulas": [{"formula": "CaPt2Zn3", "space_group": "P6/mmm", "share_of_atoms": 0.6, "formation_energy_eV_per_atom": -0.729, "structure_is_by_analogy": true}, {"formula": "CaPtZn", "space_group": "Pnma", "share_of_atoms": 0.3, "formation_energy_eV_per_atom": -0.862, "structure_is_by_analogy": true}, {"formula": "Ag", "share_of_atoms": 0.1}], "energy_above_that_mixture_meV_per_atom": 47}, "notes_on_the_results": {"notes": ["No lower state came from starting with parallel spins."]}, "run_times": {"relaxation_and_ground_state": ["The learned potential PET-MAD, first guess at the structure, which DFT may not use (10 atoms): 14 s on 4 vCPUs (AMD EPYC).", "Our DFT code, r²SCAN single point, 5 runs (10 atoms): from 10 s (196 k-points, light settings) to 23 s (196 k-points, spin-polarised, light settings) on 4 vCPUs (AMD EPYC), summing to 86 s.", "Our DFT code, r²SCAN relaxation (10 atoms, 196 k-points, 6 steps): 30 s on 4 vCPUs (AMD EPYC).", "Our DFT code, r²SCAN single point with band energies (10 atoms, 256 k-points, bands at 115 k-points): 15 s on 16 vCPUs (AMD EPYC).", "Our DFT code, r²SCAN single point with density of states (10 atoms, 147 k-points, 1,176-point k-mesh for the density of states): 37 s on 4 vCPUs (AMD EPYC).", "Our DFT code, r²SCAN+SOC single point with density of states (10 atoms, 147 k-points, 1,176-point k-mesh for the density of states): 38 s on 16 vCPUs (AMD EPYC).", "Together these used 25 vCPU-minutes."]}}